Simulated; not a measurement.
{"formula": "GaAsSeS3", "space_group": "P1", "property": "orbital make-up of the electronic states", "method": {"name": "r²SCAN+rVV10, with Löwdin's projections of the states", "program": "our DFT code", "known_error": "In our tests on 61 crystals, our DFT code and VASP agreed within 0.05 eV on a centre and 1 point on a share nine times in ten, but another choice of orbitals often changes a share by 10 to 60% of itself, and typically moves a centre by 0.1 eV, or by 0.3 for an early metal's d and 0.7 for a metal's p."}, "notes": ["Our DFT code projects the states on free atoms' orbitals, made orthogonal by Löwdin's method, and our own script averages over energy, so counts and shares are approximate.", "A shell's centre is the mean energy of the middle 80% of its filled states, over all its element's atoms, and its marks are the means around their 10% and 90% points. Its count includes its share of the bonds, so a formally empty shell has one too.", "Energies are from the valence-band top, and states are counted down to −17 eV. A shell may have gaps between its marks, so its centre is a mean and needn't be a level. Weight in a distant band can pull a mark far out, and the centre too.", "The shares of the highest filled and the lowest empty state are means over any states that are degenerate with them. Those within 0.3 eV can differ, since a flatter band nearby can outweigh that state.", "The rest of the states lies in shells that aren't named, such as most elements' outer s, or in no orbital, as between the atoms.", "These states are calculated without spin–orbit coupling, which would split Se 4p.", "The remaining notes are on the crystal's structure and ground state.", "The gap in r²SCAN+rVV10 is typically 20 to 30% too narrow, by our tests."], "values": {"filled_shells": {"Ga 4s": {"electrons_per_atom": 1.0, "centre_eV": -7.61, "lower_mark_eV": -13.5, "upper_mark_eV": -3.7}, "Ga 4p": {"electrons_per_atom": 1.7, "centre_eV": null, "lower_mark_eV": null, "upper_mark_eV": -1.6}, "As 4s": {"electrons_per_atom": 1.4, "centre_eV": -12.74, "lower_mark_eV": -15.6, "upper_mark_eV": -8.3}, "As 4p": {"electrons_per_atom": 2.8, "centre_eV": null, "lower_mark_eV": null, "upper_mark_eV": -3.1}, "Se 4p": {"electrons_per_atom": 4.3, "centre_eV": -2.01, "lower_mark_eV": -5.6, "upper_mark_eV": -0.3}, "S 3p": {"electrons_per_atom": 4.5, "centre_eV": -2.43, "lower_mark_eV": -6.0, "upper_mark_eV": -0.5}}, "shares_within_0.3_eV_of_the_valence_band_top_percent": {"S 3p": 49, "Se 4p": 47, "Ga 4p": 1, "As 4p": 1, "the rest": 3}, "shares_within_0.3_eV_of_the_conduction_band_bottom_percent": {"S 3p": 44, "As 4s": 26, "Se 4p": 19, "Ga 4p": 4, "As 4p": 1, "the rest": 5}, "shares_of_the_highest_filled_state_percent": {"Se 4p": 53, "S 3p": 43, "As 4p": 1, "Ga 4p": 1, "the rest": 2}, "shares_of_the_lowest_empty_state_percent": {"S 3p": 44, "As 4s": 27, "Se 4p": 19, "Ga 4p": 4, "the rest": 5}}, "structure": {"cell": {"a": 5.546, "b": 5.633, "c": 6.05, "alpha": 116.63, "beta": 117.24, "gamma": 90.12}, "sites": [["Ga", "1a", 0, 0, 0], ["As", "1a", 0.2551, 0.761, 0.5051], ["Se", "1a", 0.8611, 0.3949, 0.2396], ["S", "1a", 0.1485, 0.1177, 0.7575], ["S", "1a", 0.3689, 0.8701, 0.2549], ["S", "1a", 0.6107, 0.645, 0.7554]], "relaxed_in": "r²SCAN+rVV10", "starting_structure": "a calculated one from the Open Quantum Materials Database"}, "ground_state": {"method": "r²SCAN+rVV10", "program": "our DFT code", "energy_above_hull_meV_per_atom": 87, "magnetic_order": "none"}, "notes_on_the_results": {"notes": ["Part of Ga 4p lies far down, among the s bands, which pull its lower mark down to −13.7 eV, and can pull its centre too, which comes out at −5.98 eV, so neither is given as a value.", "Part of As 4p lies far down, among the s bands, which pull its lower mark down to −12.9 eV, and can pull its centre too, which comes out at −6.49 eV, so neither is given as a value."]}, "run_times": {"this_property": ["Our DFT code, r²SCAN+rVV10 single point with density of states (6 atoms, 180 k-points, 12×12×12 k-mesh for the density of states): 45 s on 16 vCPUs (AMD EPYC)."]}}